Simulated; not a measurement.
{"material": "amorphous Er₀.₆Sc₀.₄O₁.₅ on InAlAs₂", "family": "amorphous insulators on silicon, germanium and other cubic channels", "design": {"channel": "InAlAs2", "host": "Er", "guest": "Sc", "share": 0.4, "nitrogen": 0}, "what": "band alignment of amorphous Er₀.₆Sc₀.₄O₁.₅ and InAlAs₂(001), as the mean of 10 stacks", "method": "A stack is periodic, with two abrupt interfaces on InAlAs₂(001), and has no native oxide, interlayer, hydrogen or fixed charge. Both of the channel's faces end in Al and In. The insulator has just enough extra anions to take the electrons of the faces' cut bonds. The channel is an unstrained, ordered cell of eight atoms, and not a random alloy. The insulator was melted and quenched between the faces by the learned potential PET-MAD, with every mass set to 25 u, under restraints that keep the channel whole, its back bonds free of anions, the anions apart and the film unpolarised. Then r²SCAN relaxed it for up to about eight steps at one k-point, with the channel's inner planes held, and lined up the two sides by the potentials at their atoms. The insulator's edges are medians over 6 cells of the glass alone, which PET-MAD quenched and r²SCAN relaxed. They are from PBE0 with 1/ε∞ of exact exchange, in one snapshot of PET-MAD's zero-point and 300 K vibrations. The channel's edges are HSE06's at r²SCAN's lattice, with the valence edge raised as spin–orbit coupling raises r²SCAN's. The code is our DFT code, but for the channel's lattice and spin–orbit shift and the glass's ε∞, which are VASP's. The optical permittivity is from r²SCAN in VASP.", "check_against_measurements": {"summary": "This method failed its check, against internal photoemission from one group on 12 channels and photoemission from seven groups on silicon. Between channels, a change in the insulator's conduction edge over the channel's valence edge was 0.68 eV off (root mean square), where 0.5 was allowed and predicting no change gives 0.70. A change of insulator was 0.69 eV off for electrons, against 0.64, and 0.87 for holes, against 0.92. Without silica, both were about twice as far off as predicting no change. Against internal photoemission, the conduction edges of insulators other than silica lay 0.5 eV too low on silicon, on average, and 0.5 eV too high on germanium. Barriers for holes were 0.7 eV too high on average, and Al₂O₃'s and HfO₂'s on silicon 0.9 to 2.3 eV too high. Nine of the alloy channels weren't compared, SiGe among them. The channel's gap, which the barrier for electrons subtracts, is unchecked, as are the density, the permittivity and the bonds.", "properties": {}}, "known_limit": "Where our DFT code holds a lanthanide's 4f shell in the core, it uses pslibrary's PAW files with an added f projector. That projector was set by agreement with VASP, so a repeat in VASP isn't wholly independent.", "caveats": ["The potential feels no long-range field, and it sets where the ions near the interface end up, and so the interface's dipole. Melting eight pairs again in r²SCAN moved their mean barriers by up to 0.7 eV, and the standard errors leave that out.", "A stack has a gap if r²SCAN gives it over 0.3 eV at its one k-point. The others are averaged in, and the mean is unsound if they are the majority.", "The learned potential treated Er as Y. DFT has Er with its 4f shell in the core, so the edges leave out any 4f levels.", "By our own rule, a cell is partly crystallised if its cations' strongest Bragg peak is over half a perfect crystal's. Glassy ones have 0.15 to 0.4 of it, and some lie between.", "The hybrid's gaps of these glasses can miss those of real films by about 2 eV either way. Silica's is 9.9 eV against a measured 8.9 (Afanas'ev and Stesmans, 2000)."], "percent_of_stacks_with_a_gap": 100.0, "channel_gap_ev": 1.361, "values": {"electron_barrier_ev": 1.791, "hole_barrier_ev": 2.616, "insulator_gap_ev": 5.768, "density_g_cm3": 6.895, "optical_permittivity": 3.907}, "standard_errors_of_sampling": {"electron_barrier_ev": 0.079, "hole_barrier_ev": 0.068, "insulator_gap_ev": 0.064, "density_g_cm3": 0.05, "optical_permittivity": 0.032}, "standard_deviation_between_stacks_ev": 0.195, "with_the_glass_edges_from": {"r2scan": {"electron_barrier_ev": 1.179, "hole_barrier_ev": 1.623}, "hse06": {"electron_barrier_ev": 1.532, "hole_barrier_ev": 2.288}, "dielectric_dependent_pbe0_at_rest": {"electron_barrier_ev": 1.894, "hole_barrier_ev": 2.731}}, "partly_crystallised_but_counted_with_the_rest": {"stacks": "1 of 10", "cells_of_the_glass": "0 of 6"}, "definitions": "The barrier for holes is the channel's valence edge less the insulator's, and that for electrons is the insulator's conduction edge less the channel's. By our own rule, the glass's valence edge passes over one filled level for every 20 anions, which in oxides usually puts it 0.2 to 0.7 eV under the highest, and with nitrogen can put it further. Its conduction edge passes over up to as many empty levels that are spread over fewer than ten atoms.", "run_times": ["r²SCAN and HSE06 on the channel's crystal in our DFT code (8 atoms): 322 s on 16 vCPUs (Intel Xeon).", "melt, quench and vibrations of the glass with PET-MAD, 6 runs (100 atoms): 1,440 to 1,552 s each on 4 vCPUs (AMD EPYC).", "r²SCAN relaxation of the glass in our DFT code, 6 runs (100 atoms): 125 to 453 s each on 16 vCPUs (AMD EPYC, Intel Xeon).", "levels of the glass in our DFT code, once with HSE06 and twice with dielectric-dependent PBE0, 6 runs (100 atoms): 222 to 669 s each on 16 vCPUs (AMD EPYC, Intel Xeon).", "melt and quench of the insulator on the channel with PET-MAD, 10 runs (240 atoms): 545 to 1,238 s each on 16 vCPUs (AMD EPYC, Intel Xeon).", "r²SCAN relaxation of the stack in our DFT code, 10 runs (240 atoms): 310 to 1,256 s each on 16 vCPUs (Intel Xeon)."]}